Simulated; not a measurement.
{"case": "Mg in place of Al, Ga or In at the interface of In₀.₅Al₀.₅As on In₀.₅Ga₀.₅As(001)", "method": "The results below are calculated by density functional theory, and not measured. Each follows the name of its functional. The learned potential PET-MAD relaxed 144 starting structures. From its lowest and displacements of the best, r²SCAN in our DFT code (PAW, 500 eV, Gaussian smearing of 0.1 eV) relaxed 23 to 0.02 eV/Å on a shifted 3×3 k-mesh, and gave the listed sites' values on 7×7. The cell keeps the clean superlattice's size. HSE06, also in our DFT code, ran on the whole cell at r²SCAN's structures. Its value is its difference from r²SCAN on 2×2, added to r²SCAN's. Taking that on 2×2 with another shift instead moves the energies and shifts that are given by up to 0.01 eV. For 4 of HSE06's sites our DFT code warned that a state with a gap or unpaired electrons might lie lower, which wasn't pursued. Band edges are the bulk crystal's in the same functional, placed in the cell by the potential at its atoms. For the lower density, only each region's lowest site, and any undistorted rival of a distorted one, were relaxed again by r²SCAN in a wider cell, with spin where they had it and values on 4×4. The meshes leave a change of under about 0.03 eV between the densities unresolved. A site has spin only where a moment is given. Nothing has spin–orbit coupling.", "check_against_measurements": "Eight partition energies, of B, P and As between Si or Ge and SiGe and of Be and Zn at junctions on GaAs and InP, were compared with values worked out from measured concentrations, after scaling to the measured alloy where that differed. r²SCAN had the preferred side right in all eight and missed them by 0.05 eV (root mean square), and HSE06 by 0.07 eV, against 0.12 eV for guessing no preference. Arsenic was tested only against Ge, and the values on Si are means over two ordered alloys, of which that with 25% Ge gave P no preference. No measurement tested the segregation energies to the interface itself, the shifts, the offsets, any interstitial, any other dopant or host, or any other sort of junction.", "numerical_checks": "In 13 cases at such junctions, r²SCAN single points in VASP came within 0.02 eV of our DFT code's for one segregation energy each and any shift, and a finer k-mesh moved those by up to 0.02 eV. A longer search found no lower site for that energy. In eight more, with Li, Na, Cu, Br, Tl, Pb, Sc and Cd, r²SCAN in VASP came within 0.03 eV.", "limits": "This is one ordered interface at 0 K, with one dopant atom in each cell. It has no steps, dislocations, vacancies, clusters or second phases, which can dominate a real sample, and nothing tests whether so much of the dopant would dissolve.", "interface": "Calculated figures here are r²SCAN's, unless another method is named. The cell is a coherent (001) superlattice of 29 Å of In₀.₅Ga₀.₅As and 29 Å of In₀.₅Al₀.₅As, in the zinc-blende structure, at r²SCAN's lattice constant of In₀.₅Ga₀.₅As (a = 5.890 Å). The In₀.₅Al₀.₅As is stretched by 0.1% in the plane. The In₀.₅Ga₀.₅As is an ordered stand-in for the random alloy, in which every As has two In and two Ga neighbours. Its cations have the CuAu order, along an axis in the interface's plane. The In₀.₅Al₀.₅As is an ordered stand-in for the random alloy, in which every As has two In and two Al neighbours. Its cations have the CuAu order, along an axis in the interface's plane. The two crystals share a plane of As at each interface, which is counted with the crystal below it. The atoms and the period were relaxed in r²SCAN from the ideal lattice's sites. No intermixed or stepped interface was tried, and there are no dislocations.", "definitions": "The segregation energy is that of the cell with Mg on the lowest site found at the interface, less that with it on the lowest found in one side's interior, both in place of Al, Ga or In. It is negative where the dopant prefers the interface, which reaches from about 4.6 Å under the boundary to 3.7 Å over it. The boundary is the height at which In₀.₅Ga₀.₅As, below, meets In₀.₅Al₀.₅As. The energies in sites count from that lowest site at the interface. Every cell is neutral and has one dopant, so in an interior too the dopants form a sheet. Its carriers can pass to the other side, 1 to 2 nm away, so that reference isn't a bulk crystal's at a set Fermi level. The shift is the rise that the dopant gives to the bands of In₀.₅Al₀.₅As against those of In₀.₅Ga₀.₅As, from the electrostatic potential at each side's deep atoms, followed along its slope to the boundary. Only one of the cell's two interfaces is doped. An offset is the edge of In₀.₅Al₀.₅As less that of In₀.₅Ga₀.₅As. Sites that replace different atoms are compared at the chemical potentials that the crystals InAs, GaAs and AlAs set. It wasn't tried in place of As or as an interstitial, where it may lie lower.", "dopant_density_in_1e14_per_cm2": 1.44, "segregation_energy_eV": {"from the interior of In₀.₅Ga₀.₅As": {"r2SCAN": 0.03, "HSE06": 0.03}, "from the interior of In₀.₅Al₀.₅As": {"r2SCAN": -0.11, "HSE06": -0.11}}, "band_offset_shift_eV": {"r2SCAN": null, "HSE06": null}, "lowest_site_at_the_interface": {"relaxed_in": "r2SCAN", "place": "the fourth atomic layer of In₀.₅Ga₀.₅As", "sort": "in place of Ga", "height_over_the_boundary_A": -4.4, "neighbours": "4 As at 2.57 to 2.58 Å", "replaces_atom": 67}, "partition_energy_eV": {"inside In₀.₅Al₀.₅As less inside In₀.₅Ga₀.₅As": {"r2SCAN": 0.14, "HSE06": 0.14}}, "band_offsets_eV": {"r2SCAN": {"clean": {"valence": -0.21, "conduction": 0.67}}, "HSE06": {"clean": {"valence": -0.21, "conduction": 0.61}}}, "at_a_lower_density_in_r2SCAN": {"dopant_density_in_1e14_per_cm2": 0.72, "segregation_energy_eV": {"from the interior of In₀.₅Ga₀.₅As": 0.04, "from the interior of In₀.₅Al₀.₅As": -0.12}, "band_offset_shift_eV": null, "neighbours_at_the_interface": "4 As at 2.58 to 2.59 Å"}, "sites": [{"relaxed_in": "r2SCAN", "place": "the interior of In₀.₅Ga₀.₅As", "sort": "in place of In", "height_over_the_boundary_A": -16.2, "neighbours": "4 As at 2.56 to 2.57 Å", "replaces_atom": 33, "counts_as_the_interface": false, "energy_eV": {"r2SCAN": 0.08}}, {"relaxed_in": "r2SCAN", "place": "the interior of In₀.₅Ga₀.₅As", "sort": "in place of Ga", "height_over_the_boundary_A": -16.2, "neighbours": "4 As at 2.57 Å", "replaces_atom": 35, "counts_as_the_interface": false, "energy_eV": {"r2SCAN": -0.03, "HSE06": -0.03}}, {"relaxed_in": "r2SCAN", "place": "the eighth atomic layer of In₀.₅Ga₀.₅As", "sort": "in place of Ga", "height_over_the_boundary_A": -10.3, "neighbours": "4 As at 2.57 Å", "replaces_atom": 51, "counts_as_the_interface": false, "energy_eV": {"r2SCAN": -0.03}}, {"relaxed_in": "r2SCAN", "place": "the fourth atomic layer of In₀.₅Ga₀.₅As", "sort": "in place of Ga", "height_over_the_boundary_A": -4.4, "neighbours": "4 As at 2.57 to 2.58 Å", "replaces_atom": 67, "counts_as_the_interface": true, "energy_eV": {"r2SCAN": 0.0, "HSE06": 0.0}, "band_offset_shift_eV": {"r2SCAN": null, "HSE06": null}}, {"relaxed_in": "r2SCAN", "place": "the fourth atomic layer of In₀.₅Ga₀.₅As", "sort": "in place of In", "height_over_the_boundary_A": -4.4, "neighbours": "4 As at 2.56 to 2.57 Å", "replaces_atom": 65, "counts_as_the_interface": true, "energy_eV": {"r2SCAN": 0.11}, "band_offset_shift_eV": {"r2SCAN": null}}, {"relaxed_in": "r2SCAN", "place": "the second atomic layer of In₀.₅Ga₀.₅As", "sort": "in place of Ga", "height_over_the_boundary_A": -1.5, "neighbours": "4 As at 2.57 to 2.58 Å", "replaces_atom": 75, "counts_as_the_interface": true, "energy_eV": {"r2SCAN": 0.0, "HSE06": 0.0}, "band_offset_shift_eV": {"r2SCAN": null, "HSE06": null}}, {"relaxed_in": "r2SCAN", "place": "the first atomic layer of In₀.₅Al₀.₅As", "sort": "in place of Al", "height_over_the_boundary_A": 1.5, "neighbours": "4 As at 2.57 to 2.58 Å", "replaces_atom": 83, "counts_as_the_interface": true, "energy_eV": {"r2SCAN": 0.05}, "band_offset_shift_eV": {"r2SCAN": null}}, {"relaxed_in": "r2SCAN", "place": "the interior of In₀.₅Al₀.₅As", "sort": "in place of Al", "height_over_the_boundary_A": 13.2, "neighbours": "4 As at 2.57 to 2.58 Å", "replaces_atom": 115, "counts_as_the_interface": false, "energy_eV": {"r2SCAN": 0.11, "HSE06": 0.11}}, {"relaxed_in": "r2SCAN", "place": "the interior of In₀.₅Al₀.₅As", "sort": "in place of In", "height_over_the_boundary_A": 13.2, "neighbours": "4 As at 2.57 Å", "replaces_atom": 113, "counts_as_the_interface": false, "energy_eV": {"r2SCAN": 0.19}}], "change_in_an_electrons_potential_energy": {"about": "In r²SCAN, with the dopant on that lowest site: the median over the other atoms in slices of 4 Å, against the deep atoms of In₀.₅Ga₀.₅As.", "height_over_the_boundary_A": [-26, -22, -18, -14, -10, -6, -2, 1, 6, 10, 14, 18, 22, 26, 29], "eV": [-0.05, -0.05, -0.04, 0.0, 0.08, 0.21, 0.25, 0.16, 0.1, 0.06, 0.03, 0.01, -0.01, -0.03, -0.05]}, "why_null": ["For r²SCAN's shift, HSE06's shift, the lower density's shift and a shift in sites: the doped cell has a partly filled band or bent bands, so that the shift depends on where it's read."], "structures": {"about": "Cartesian positions in Å, both relaxed in r²SCAN. The doped one has the lowest site at the interface, and began from PET-MAD's relaxed structure. Atoms count from 1.", "cell": [[8.3297, 0.0, 0.0], [0.0, 8.3297, 0.0], [0.0, 0.0, 58.8056]], "boundary_z": 28.64, "clean": ["In -0.001 0.000 0.704", "In 4.164 4.165 0.704", "Ga 4.164 0.000 0.711", "Ga -0.001 4.165 0.711", "As 2.163 -0.084 2.178", "As 6.328 4.081 2.178", "As 6.165 0.085 2.178", "As 2.000 4.249 2.178", "In 2.082 2.082 3.646", "In 6.247 6.247 3.646", "Ga 2.082 6.247 3.648", "Ga 6.247 2.082 3.648", "As 4.247 1.999 5.118", "As 0.082 6.164 5.118", "As 4.082 6.330 5.118", "As -0.083 2.166 5.118", "In -0.001 0.000 6.588", "In 4.164 4.165 6.588", "Ga 4.164 0.000 6.588", "Ga -0.001 4.165 6.588", "As 2.165 -0.083 8.059", "As 6.330 4.082 8.059", "As 6.164 0.083 8.059", "As 1.999 4.248 8.059", "In 2.082 2.082 9.529", "In 6.247 6.247 9.529", "Ga 2.082 6.247 9.529", "Ga 6.247 2.082 9.529", "As 4.247 1.999 11.000", "As 0.082 6.164 11.000", "As 4.081 6.330 11.000", "As -0.084 2.165 11.000", "In 0.000 0.000 12.470", "In 4.164 4.165 12.470", "Ga 4.164 0.000 12.470", "Ga -0.001 4.165 12.470", "As 2.165 -0.083 13.941", "As 6.330 4.082 13.941", "As 6.164 0.083 13.941", "As 1.999 4.248 13.941", "In 2.082 2.082 15.411", "In 6.247 6.247 15.411", "Ga 2.082 6.247 15.411", "Ga 6.247 2.082 15.411", "As 4.247 1.999 16.882", "As 0.082 6.164 16.882", "As 4.081 6.330 16.882", "As -0.084 2.165 16.882", "In -0.001 0.000 18.353", "In 4.164 4.165 18.353", "Ga 4.164 0.000 18.352", "Ga -0.001 4.165 18.352", "As 2.165 -0.083 19.823", "As 6.330 4.082 19.823", "As 6.164 0.083 19.823", "As 1.999 4.248 19.823", "In 2.082 2.083 21.294", "In 6.247 6.247 21.294", "Ga 2.082 6.247 21.293", "Ga 6.247 2.082 21.293", "As 4.248 2.000 22.764", "As 0.083 6.165 22.764", "As 4.081 6.330 22.764", "As -0.084 2.165 22.764", "In -0.001 0.000 24.235", "In 4.164 4.165 24.235", "Ga 4.164 0.000 24.233", "Ga -0.001 4.165 24.233", "As 2.166 -0.081 25.704", "As 6.331 4.083 25.704", "As 6.162 0.082 25.704", "As 1.997 4.246 25.704", "In 2.082 2.083 27.178", "In 6.247 6.247 27.178", "Ga 2.082 6.247 27.171", "Ga 6.247 2.082 27.170", "As 4.251 1.997 28.646", "As 0.086 6.162 28.646", "As 4.077 6.333 28.646", "As -0.088 2.168 28.646", "In -0.001 0.000 30.116", "In 4.164 4.165 30.116", "Al 4.164 0.000 30.113", "Al -0.001 4.165 30.113", "As 2.172 -0.088 31.584", "As 6.337 4.077 31.584", "As 6.156 0.088 31.584", "As 1.992 4.253 31.585", "In 2.082 2.082 33.056", "In 6.247 6.247 33.056", "Al 2.082 6.247 33.054", "Al 6.247 2.082 33.054", "As 4.254 1.994 34.525", "As 0.089 6.158 34.525", "As 4.074 6.337 34.525", "As -0.091 2.172 34.525", "In -0.001 0.000 35.995", "In 4.164 4.165 35.995", "Al 4.164 0.000 35.994", "Al -0.001 4.165 35.994", "As 2.171 -0.089 37.464", "As 6.336 4.076 37.464", "As 6.157 0.089 37.465", "As 1.992 4.254 37.465", "In 2.082 2.083 38.934", "In 6.247 6.247 38.934", "Al 2.082 6.248 38.934", "Al 6.247 2.083 38.934", "As 4.254 1.994 40.404", "As 0.089 6.158 40.404", "As 4.075 6.337 40.404", "As -0.090 2.172 40.404", "In -0.001 0.000 41.874", "In 4.164 4.165 41.874", "Al 4.164 0.000 41.874", "Al -0.001 4.165 41.874", "As 2.171 -0.089 43.344", "As 6.336 4.076 43.344", "As 6.157 0.090 43.344", "As 1.993 4.254 43.344", "In 2.082 2.083 44.813", "In 6.247 6.248 44.813", "Al 2.082 6.248 44.814", "Al 6.247 2.083 44.814", "As 4.253 1.993 46.283", "As 0.089 6.158 46.283", "As 4.075 6.337 46.283", "As -0.090 2.172 46.283", "In -0.001 0.000 47.753", "In 4.164 4.165 47.753", "Al 4.164 0.000 47.753", "Al -0.001 4.165 47.753", "As 2.171 -0.089 49.223", "As 6.336 4.076 49.223", "As 6.158 0.090 49.223", "As 1.993 4.255 49.223", "In 2.082 2.083 50.692", "In 6.247 6.248 50.692", "Al 2.082 6.248 50.693", "Al 6.247 2.083 50.693", "As 4.253 1.993 52.163", "As 0.088 6.158 52.163", "As 4.075 6.337 52.163", "As -0.090 2.172 52.163", "In -0.001 0.000 53.631", "In 4.164 4.165 53.631", "Al 4.164 0.000 53.634", "Al -0.001 4.165 53.634", "As 2.170 -0.090 55.103", "As 6.334 4.075 55.103", "As 6.159 0.090 55.103", "As 1.994 4.255 55.103", "In 2.082 2.083 56.571", "In 6.247 6.248 56.571", "Al 2.082 6.248 56.575", "Al 6.247 2.083 56.575", "As 4.250 1.996 58.042", "As 0.085 6.160 58.042", "As 4.079 6.334 58.042", "As -0.086 2.170 58.042"], "doped": ["In 0.002 0.018 0.704", "In 4.167 4.183 0.703", "Ga 4.167 0.018 0.711", "Ga 0.002 4.183 0.711", "As 2.166 -0.067 2.177", "As 6.330 4.098 2.177", "As 6.167 0.102 2.177", "As 2.003 4.267 2.177", "In 2.085 2.100 3.643", "In 6.248 6.265 3.643", "Ga 2.084 6.265 3.645", "Ga 6.249 2.100 3.645", "As 4.249 2.017 5.115", "As 0.084 6.182 5.113", "As 4.084 6.349 5.115", "As -0.081 2.183 5.113", "In 0.001 0.018 6.582", "In 4.166 4.183 6.583", "Ga 4.166 0.018 6.584", "Ga 0.001 4.183 6.581", "As 2.166 -0.065 8.053", "As 6.333 4.100 8.051", "As 6.166 0.101 8.053", "As 1.999 4.266 8.051", "In 2.081 2.101 9.522", "In 6.250 6.264 9.522", "Ga 2.082 6.264 9.521", "Ga 6.250 2.101 9.521", "As 4.249 2.020 10.987", "As 0.085 6.182 10.993", "As 4.082 6.346 10.987", "As -0.083 2.184 10.993", "In 0.001 0.018 12.464", "In 4.166 4.183 12.462", "Ga 4.166 0.018 12.451", "Ga 0.001 4.183 12.467", "As 2.173 -0.062 13.922", "As 6.329 4.100 13.932", "As 6.158 0.099 13.921", "As 2.002 4.267 13.932", "In 2.090 2.098 15.403", "In 6.241 6.269 15.403", "Ga 2.092 6.273 15.398", "Ga 6.240 2.093 15.398", "As 4.250 2.016 16.876", "As 0.089 6.200 16.847", "As 4.082 6.352 16.876", "As -0.087 2.167 16.847", "In 0.001 0.019 18.355", "In 4.166 4.184 18.356", "Ga 4.166 0.019 18.364", "Ga 0.001 4.183 18.285", "As 2.162 -0.065 19.822", "As 6.368 4.114 19.763", "As 6.170 0.103 19.822", "As 1.964 4.254 19.763", "In 2.100 2.124 21.290", "In 6.232 6.243 21.290", "Ga 2.065 6.224 21.265", "Ga 6.268 2.144 21.265", "As 4.289 2.068 22.678", "As 0.074 6.196 22.766", "As 4.044 6.300 22.678", "As -0.070 2.173 22.766", "In 0.004 0.020 24.306", "In 4.167 4.184 24.181", "Mg 4.167 0.019 24.233", "Ga 0.002 4.185 24.237", "As 2.127 -0.100 25.790", "As 6.324 4.116 25.707", "As 6.209 0.142 25.788", "As 2.009 4.254 25.707", "In 2.063 2.083 27.190", "In 6.271 6.289 27.189", "Ga 2.042 6.251 27.208", "Ga 6.292 2.119 27.208", "As 4.256 2.022 28.653", "As 0.075 6.148 28.709", "As 4.078 6.348 28.652", "As -0.071 2.222 28.710", "In 0.002 0.020 30.123", "In 4.168 4.185 30.122", "Al 4.167 0.020 30.113", "Al 0.003 4.185 30.189", "As 2.177 -0.069 31.599", "As 6.322 4.094 31.628", "As 6.157 0.110 31.599", "As 2.013 4.276 31.627", "In 2.089 2.095 33.075", "In 6.245 6.275 33.075", "Al 2.091 6.275 33.079", "Al 6.244 2.095 33.079", "As 4.255 2.007 34.554", "As 0.091 6.181 34.544", "As 4.079 6.363 34.555", "As -0.086 2.190 34.544", "In 0.003 0.020 36.014", "In 4.167 4.185 36.012", "Al 4.167 0.020 36.025", "Al 0.002 4.185 36.010", "As 2.171 -0.070 37.489", "As 6.339 4.095 37.483", "As 6.163 0.109 37.489", "As 1.995 4.275 37.483", "In 2.084 2.104 38.952", "In 6.250 6.265 38.952", "Al 2.083 6.266 38.954", "Al 6.251 2.104 38.954", "As 4.256 2.013 40.422", "As 0.091 6.176 40.424", "As 4.078 6.355 40.422", "As -0.087 2.192 40.424", "In 0.002 0.019 41.889", "In 4.167 4.184 41.890", "Al 4.167 0.019 41.889", "Al 0.002 4.184 41.893", "As 2.173 -0.071 43.359", "As 6.338 4.094 43.361", "As 6.160 0.108 43.359", "As 1.996 4.273 43.361", "In 2.085 2.101 44.826", "In 6.249 6.267 44.826", "Al 2.084 6.266 44.828", "Al 6.249 2.101 44.828", "As 4.256 2.011 46.297", "As 0.091 6.176 46.297", "As 4.078 6.356 46.297", "As -0.087 2.190 46.297", "In 0.002 0.019 47.763", "In 4.167 4.183 47.763", "Al 4.167 0.019 47.765", "Al 0.002 4.183 47.764", "As 2.173 -0.071 49.234", "As 6.338 4.094 49.234", "As 6.160 0.108 49.234", "As 1.996 4.273 49.233", "In 2.084 2.101 50.700", "In 6.249 6.266 50.700", "Al 2.084 6.266 50.702", "Al 6.249 2.101 50.702", "As 4.255 2.011 52.171", "As 0.091 6.175 52.171", "As 4.078 6.356 52.171", "As -0.087 2.191 52.171", "In 0.002 0.018 53.636", "In 4.167 4.183 53.636", "Al 4.167 0.018 53.640", "Al 0.002 4.183 53.640", "As 2.172 -0.072 55.108", "As 6.337 4.093 55.108", "As 6.162 0.109 55.108", "As 1.997 4.274 55.108", "In 2.084 2.101 56.573", "In 6.249 6.266 56.573", "Al 2.084 6.266 56.578", "Al 6.249 2.101 56.578", "As 4.252 2.013 58.044", "As 0.087 6.178 58.044", "As 4.082 6.353 58.044", "As -0.083 2.188 58.044"]}, "run_times": ["r²SCAN relaxation in our DFT code, 24 runs (160 atoms): 294 to 882 s each on 16 vCPUs (AMD EPYC).", "search of the dopant's sites with the learned potential PET-MAD (160 atoms): 204 s on 16 vCPUs (Intel Xeon).", "r²SCAN single point in our DFT code, 13 runs (2 to 160 atoms): 6 to 128 s each on 16 vCPUs (AMD EPYC, Intel Xeon).", "r²SCAN single point in our DFT code, 19 runs (160 atoms): 237 to 862 s each on 32 vCPUs (AMD EPYC).", "HSE06 single point in our DFT code, 10 runs (160 atoms): 187 to 292 s each on 32 vCPUs (AMD EPYC).", "HSE06 single point in our DFT code, 2 runs (2 atoms): 10 to 11 s each on 16 vCPUs (AMD EPYC).", "r²SCAN relaxation in our DFT code, 4 runs (320 atoms): 137 to 359 s each on 32 vCPUs (AMD EPYC).", "r²SCAN single point in our DFT code, 4 runs (320 atoms): 244 to 956 s each on 60 vCPUs (Intel Xeon).", "r²SCAN band edges of a bulk crystal in our DFT code, 4 runs (8 atoms): 7 to 19 s each on 16 vCPUs (AMD EPYC).", "HSE06 band edges of a bulk crystal in our DFT code, 2 runs (8 atoms): 29 to 33 s each on 16 vCPUs (AMD EPYC)."]}